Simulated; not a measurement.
{"formula": "Ca2Zn2In", "space_group": "C2/m", "property": "relaxed structure and formation energy", "method": {"name": "r²SCAN", "program": "dft", "known_error": "On alloys and other crystals with few anions or none in our tests, it missed measured formation enthalpies by 0.05 eV per atom and volumes by 1.5% on average. Its competing phases and elements may have used any of our builds. Put on one zero, their energies agreed within 0.13 meV per atom in nine of ten, but about one magnetic run in fifty ended in another state."}, "notes": ["A learned potential took the relaxation's first steps, and DFT finished it. No distortion of lower symmetry was looked for, except any that an order of spins or orbitals brings, so the crystal may be unstable against one.", "The hull is built from a list of measured and predicted phases of these elements, in the same method. Most of those were relaxed by a learned potential and then loosely by DFT, which in a few left the potential's cell as it was.", "The states at the Fermi level are averaged over about 0.1 eV.", "A label such as Ca1 counts that element's sites, in the structure's order.", "The formation energy is relative to fcc Ca, hcp Zn and tetragonal In.", "Our list of phases has no other structure of this formula, so none was compared."], "values": {"formation_energy_eV_per_atom": -0.37, "energy_above_hull_meV_per_atom": 55, "cohesive_energy_eV_per_atom": 2.27, "band_gap_eV": 0.0, "states_at_fermi_level_per_eV_per_atom": 0.57, "unenhanced_sommerfeld_coefficient_mJ_per_K2_per_mol_of_atoms": 1.34, "density_g_per_cm3": 4.34, "volume_Å3_per_atom": 24.91, "magnetic_order": "none", "dimensions_of_bonding": 3, "is_polar": false, "nearest_neighbours_Å": {"Zn–Zn": 2.55, "Zn–In": 2.72, "Ca–Zn": 3.17}, "neighbours": {"Ca1": "6 Zn (2 at 3.17, 2 at 3.23 and 2 at 3.24 Å), 4 In (2 at 3.29, 1 at 3.33 and 1 at 3.39 Å) and 4 Ca (1 at 3.77, 1 at 3.90 and 2 at 3.97 Å) [1 more Zn at 3.80 Å]", "Ca2": "6 Zn at 3.21 to 3.35 Å, 2 In at 3.42 Å and 6 Ca at 3.86 to 3.97 Å", "Zn1": "1 Zn at 2.55 Å, 3 In (2 at 2.72 and 1 at 2.90 Å) and 5 Ca (2 at 3.17, 2 at 3.24 and 1 at 3.28 Å)", "Zn2": "1 Zn at 2.56 Å, 1 In at 2.81 Å (Zn–Zn–In 114°) and 7 Ca at 3.21 to 3.35 Å", "In": "4 Zn (2 at 2.72, 1 at 2.81 and 1 at 2.90 Å) and 6 Ca at 3.29 to 3.42 Å"}, "shortest_distances_of_other_pairs_Å": {"In–In": 3.69}, "lowest_mixture_of_other_formulas": [{"formula": "CaZn2", "space_group": "Imma", "share_of_atoms": 0.6, "formation_energy_eV_per_atom": -0.318, "structure_is_from": "the Materials Project"}, {"formula": "CaIn", "space_group": "I4/mmm", "share_of_atoms": 0.4, "formation_energy_eV_per_atom": -0.586, "structure_is_from": "the Materials Project"}], "energy_above_that_mixture_meV_per_atom": 55}, "structure": {"cell": {"a": 11.401, "b": 4.513, "c": 10.923, "beta": 117.55}, "sites": [["Ca", "4i", 0.0044, 0, 0.3297], ["Ca", "4i", 0.1901, 0, 0.1064], ["Zn", "4i", 0.3738, 0, 0.4423], ["Zn", "4i", 0.4853, 0, 0.1094], ["In", "4i", 0.275, 0, 0.6438]], "relaxed_in": "r²SCAN", "before_relaxation": {"source": "a calculated one from the Alexandria database", "space_group": "C2/m", "cell": {"a": 11.478, "b": 4.551, "c": 10.964, "beta": 117.27}, "sites": [["Ca", "4i", 0.0032, 0, 0.3287], ["Ca", "4i", 0.1901, 0, 0.1061], ["Zn", "4i", 0.3738, 0, 0.4402], ["Zn", "4i", 0.4819, 0, 0.1096], ["In", "4i", 0.276, 0, 0.6445]]}}, "notes_on_the_results": {"notes": ["No lower state came from starting with parallel or opposed spins."]}, "run_times": {"relaxation_and_ground_state": ["The learned potential PET-MAD, first guess at the structure, which DFT may not use (10 atoms): 14 s on 4 vCPUs (AMD EPYC).", "r²SCAN single point, 3 runs (10 atoms): from 14 s (128 k-points, light settings) to 20 s (162 k-points, light settings) on 4 vCPUs, summing to 52 s.", "r²SCAN single point, 9 runs: from 10 s (10 atoms, 128 k-points, spin-polarised, light settings) to 29 s (20 atoms, 81 k-points, spin-polarised, light settings) on 16 vCPUs (Intel Xeon), summing to 2.6 min.", "r²SCAN relaxation, 2 runs (10 atoms): 13 s (160 k-points, 5 steps) and 19 s (450 k-points, 3 steps) on 16 vCPUs (Intel Xeon).", "r²SCAN single point with band energies (10 atoms, 200 k-points, bands at 278 k-points): 24 s on 16 vCPUs (Intel Xeon).", "Together these used 60 vCPU-minutes."]}}